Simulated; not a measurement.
{"formula": "Na2AsS2", "space_group": "C2/m", "property": "Bader charges", "method": {"name": "r²SCAN, with Bader's analysis of the density", "program": "our DFT code", "known_error": "In our tests on over 100 crystals, our DFT code's and VASP's mean charges of an element differed by 0.01 e in the median, and by about 0.3 e at most, in perchlorates, where our DFT code's match a calculation with all the electrons."}, "notes": ["Sites are numbered by element in the order of the structure's list, and are given only where an element's atoms differ by 0.05 e or more.", "A Bader charge is not an oxidation state: in a salt it's usually smaller, and in an alloy it also counts how the atoms share the space.", "Our own script averages the atoms' charges, and gives any maximum of the density on a bond between two like atoms of a non-metal or metalloid to those atoms.", "Electrons between the atoms, as in an electride, count as an atom's unless the density has a maximum there."], "caution": "The crystal's structure or ground state is in some doubt; see the notes after the results.", "values": {"mean_charges_e": {"Na": 0.86, "As": 0.46, "S": -1.09}, "charges_of_unlike_sites_e": {"S1": -1.13, "S2": -1.04}, "mean_basin_volumes_Å3": {"Na": 10.5, "As": 21.9, "S": 38.6}}, "structure": {"cell": {"a": 14.156, "b": 5.371, "c": 6.613, "beta": 106.86}, "sites": [["Na", "4i", 0.0438, 0, 0.3025], ["Na", "4i", 0.3419, 0, 0.1126], ["As", "4i", 0.2599, 0, 0.5383], ["S", "4i", 0.1607, 0, 0.7529], ["S", "4i", 0.4113, 0, 0.7593]], "relaxed_in": "r²SCAN", "starting_structure": "a calculated one from the Alexandria database"}, "ground_state": {"method": "r²SCAN", "program": "our DFT code", "energy_above_hull_meV_per_atom": 76, "magnetic_order": "none"}, "notes_on_the_results": {"notes": ["The remaining notes are on the crystal's structure and ground state.", "The ground state's bands, in r²SCAN, touch or overlap only slightly, and that functional can close a real gap."]}, "run_times": {"this_property": ["Our DFT code, r²SCAN single point with Bader charges (10 atoms, 420 k-points): 12 s on 16 vCPUs (Intel Xeon)."]}}